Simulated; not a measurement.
{"formula": "BaAu2In5", "space_group": "C2/m", "property": "optical response and colour of a metal", "method": {"name": "r²SCAN", "program": "dft", "known_error": "In our tests on 21 metals, its reflectance near 633 nm missed the measured one by 4 percentage points in the median, but by 19 to 28 in copper, TiN and AuAl₂, and in an earlier test by 38 in VN."}, "notes": ["The spectrum is that of independent particles, without local fields or spin–orbit coupling. The free electrons' damping isn't calculated, but taken as 0.1 eV. The transitions between bands are smeared by 0.1 eV, and their lifetimes, which would smooth peaks and dips, are left out.", "A reflectance is a flat surface's at normal incidence, and the colour is that of its mirror reflection in daylight. They and ε are means over polarisations. The film is free-standing and has that mean ε, and the sunlight is AM1.5G. The sphere is far smaller than the wavelength, and a value for a range is a mean over photon energy.", "r²SCAN puts the filled d bands of Au too high, so any transitions from them begin too low, in a true metal by some tenths of an eV.", "The lowest plasmon is taken as the first energy at which ε₁ rises through zero with an ε₂ under 2, or under 5 if that zero is sharp. The strongest peak of energy loss can lie far higher. Over 8 eV ε₁ often grazes zero, so the plasmon can be many eV wide, and another zero could have counted. Its energy hasn't been tested against measurement."], "values": {"unscreened_plasma_energy_of_free_electrons_eV": 4.56, "least_unscreened_plasma_energy_over_polarisations_eV": 4.06, "polarisation_of_plasmon_and_onset": "in the direction in which the crystal conducts best", "lowest_plasmon_eV": 10.69, "interband_onset_eV": null, "reflectance_percent": {"450 nm": 68, "550 nm": 69, "633 nm": 71, "650 nm": 71}, "permittivity_at_633_nm": {"ε1": -16, "ε2": 27}, "interband_ε2": {"0.5 eV": 60, "0.75 eV": 53, "1 eV": 52, "1.25 eV": 41, "1.5 eV": 42, "2 eV": 26, "3 eV": 12, "5 eV": 3.3}, "plasmonic_quality_−ε1/ε2_at_633_nm": 0.57, "colour_CIELAB": {"L*": 87, "a*": 1, "b*": 1, "C*": 2}, "sunlight_absorbed_by_an_opaque_piece_percent": 31, "daylight_through_a_10_nm_film_percent": 18, "width_of_hyperbolic_range_eV": 0.0, "absorption_of_a_small_sphere_in_water_um2_per_um3": {"400 to 700 nm": 12, "700 to 1350 nm": 3.2}, "mean_interband_ε2_from_800_to_2500_nm": 49}, "structure": {"cell": {"a": 11.906, "b": 8.133, "c": 4.567, "beta": 111.76}, "sites": [["Ba", "2a", 0, 0, 0], ["Au", "4i", 0.25, 0, 0.738], ["In", "2b", 0, 0.5, 0], ["In", "8j", 0.1477, 0.309, 0.6533]], "relaxed_in": "r²SCAN", "starting_structure": "a calculated one from the Alexandria database"}, "ground_state": {"method": "r²SCAN", "program": "dft", "energy_above_hull_meV_per_atom": 31, "magnetic_order": "none"}, "notes_on_the_results": {"notes": ["The free electrons' plasma energy is 4.56 eV (5.1 along c, 4.5 perpendicular to the bc plane and 4.1 along b). The plasmon is given for light polarised in the direction in which the crystal conducts best. That polarisation's ε₁ first rises through zero at 0.92 eV, but with an ε₂ of 35 that is too damped to count as a plasmon. The lowest zero that is sharp, or has little loss, is the plasmon at 10.69 eV.", "For light polarised in the direction in which the crystal conducts best, the ε₂ of the transitions between bands is already over 1 at 0.3 eV, the lowest energy that is looked at, so no onset is given. A clear window, in which it stays under 1 just above the plasmon, is looked for only where the plasmon lies under 5 eV.", "At 633 nm, depending on the polarisation, the reflectance runs from 66 to 74%, a contrast of 7 points by the unrounded values.", "The absorption of a small sphere of it in water has no strong, clear peak between 0.5 and 5 eV, but rises to 153 μm² per μm³ by 5 eV. The sphere's plasmon needs ε₁ near −3.5 and a small ε₂.", "From 0.78 eV to 1.53 eV, ε₁ is negative for one polarisation and positive for another. But to count as hyperbolic it has to be larger in size than ε₂ in both, and no such range is 0.05 eV wide. Within that stretch it comes nearest at 1.32 eV, where ε is −20 + 43i nearly perpendicular to the bc plane and 11 + 40i at 4° from c."]}, "run_times": {"this_property": ["r²SCAN single point with independent-particle optics (8 atoms, 288 k-points, 144-point k-mesh for the optics, 120 bands, k·p interpolation between the k-points): 1.9 min on 4 vCPUs (AMD EPYC)."]}}